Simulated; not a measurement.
{"formula": "CaZrFe4Si4", "space_group": "P4/mmm", "property": "plasma frequency and Fermi velocity", "method": {"name": "r²SCAN", "program": "The DFT code and BoltzTraP2 26.3.1", "known_error": "In our tests on 28 metals, its plasma frequencies missed the measured ones by 13% in the median and were mostly too high, most of all in the magnets Fe and FeSn, at 1.7 and 2.6 times the measured."}, "notes": ["BoltzTraP2 interpolated the bands from 355 irreducible k-points. The sums over the Fermi surface are at 300 K, without spin–orbit coupling. The plasma frequency is Drude's, unscreened. All electrons are taken to have one mean free path λ, which isn't calculated. Correlations that make electrons heavier are left out.", "These are the figures of the magnetic order that is given, and can change much with that order.", "The remaining notes are on the crystal's structure and ground state.", "r²SCAN puts the magnetic metals Cr, Fe and Co too low in energy beside many of their compounds, so one that has been made can seem unstable, most of all where that element is among its competing phases.", "r²SCAN can give a metal moments that are too large, or that the real one lacks, and can choose the wrong order."], "values": {"plasma_frequency_eV": 3.1, "rms_fermi_velocity_1e5_m_per_s": 3.47, "resistivity_times_mean_free_path_1e-16_ohm_m2": 20.5, "lowest_plasma_frequency_eV": 2.79, "highest_plasma_frequency_eV": 3.25, "resistivity_times_mean_free_path_along_best_axis_1e-16_ohm_m2": 18.7, "resistivity_times_mean_free_path_along_worst_axis_1e-16_ohm_m2": 25.4, "spin_polarisation_of_current_percent": 68}, "structure": {"cell": {"a": 3.777, "c": 10.511}, "sites": [["Ca", "1a", 0, 0, 0], ["Zr", "1d", 0.5, 0.5, 0.5], ["Fe", "4i", 0, 0.5, 0.2553], ["Si", "2g", 0, 0, 0.3902], ["Si", "2h", 0.5, 0.5, 0.1169]], "relaxed_in": "r²SCAN", "starting_structure": "a calculated one, made by putting other elements into a structure from the Materials Project or the Crystallography Open Database and relaxing it with the learned potential PET-OMat"}, "ground_state": {"method": "r²SCAN", "program": "dft", "energy_above_hull_meV_per_atom": 32, "magnetic_order": "ferromagnetic"}, "notes_on_the_results": {"notes": ["The plasma frequency is 3.25 eV in the ab plane and 2.79 along c, with a root mean square of 3.10.", "The resistivity times λ is 18.7 × 10⁻¹⁶ Ω m² in the ab plane and 25.4 along c, with a harmonic mean of 20.5.", "The mean plasma frequency is 2.84 eV for the majority spin and 1.24 eV for the minority spin, which add in squares. In these sums the two spins have 0.23 and 0.23 states per eV and atom, with root-mean-square velocities of 4.53 and 1.94 × 10⁵ m/s. With one relaxation time, the current's spin polarisation is 68%, in favour of the majority spin."]}, "run_times": {"this_property": ["r²SCAN single point with band energies, 5 runs (10 atoms, 588 k-points, spin-polarised): from 13 s (bands at 60 k-points) to 26 s (bands at 320 k-points) on 16 vCPUs (AMD EPYC), summing to 99 s.", "BoltzTraP2, band interpolation and Boltzmann transport, 3 runs (10 atoms, 13 bands): from 6 s (60 irreducible k-points) to 7 s (140 irreducible k-points) on 4 vCPUs (AMD EPYC), summing to 19 s.", "Together these used 28 vCPU-minutes."]}}